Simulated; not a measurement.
{"formula": "ZrCu3Zn", "space_group": "P2_1/m", "property": "Bader charges", "method": {"name": "r²SCAN, with Bader's analysis of the density", "program": "our DFT code", "known_error": "In our tests on over 100 crystals, our DFT code's and VASP's mean charges of an element differed by 0.01 e in the median, and by about 0.3 e at most, in perchlorates, where our DFT code's match a calculation with all the electrons."}, "notes": ["Sites are numbered by element in the order of the structure's list, and are given only where an element's atoms differ by 0.05 e or more.", "A Bader charge is not an oxidation state: in a salt it's usually smaller, and in an alloy it also counts how the atoms share the space.", "Our own script averages the atoms' charges, and gives any maximum of the density on a bond between two like atoms of a non-metal or metalloid to those atoms.", "Electrons between the atoms, as in an electride, count as an atom's unless the density has a maximum there."], "structure": {"cell": {"a": 5.488, "b": 4.112, "c": 6.662, "beta": 109.23}, "sites": [["Zr", "2e", 0.1846, 0.25, 0.1968], ["Cu", "2e", 0.1592, 0.25, 0.7835], ["Cu", "2e", 0.4883, 0.25, 0.6186], ["Cu", "2e", 0.635, 0.25, 0.0233], ["Zn", "2e", 0.8092, 0.25, 0.435]], "relaxed_in": "r²SCAN", "starting_structure": "a calculated one from the Alexandria database"}, "values": {"mean_charges_e": {"Zr": 1.58, "Cu": -0.53, "Zn": -0.01}, "charges_of_unlike_sites_e": {"Cu1": -0.62, "Cu2": -0.51, "Cu3": -0.44}, "mean_basin_volumes_Å3": {"Zr": 14.4, "Cu": 14.3, "Zn": 13.7}}, "ground_state": {"method": "r²SCAN", "program": "our DFT code", "energy_above_hull_meV_per_atom": 46, "magnetic_order": "none"}, "run_times": {"this_property": ["Our DFT code, r²SCAN single point with Bader charges (10 atoms, 588 k-points): 29 s on 16 vCPUs (AMD EPYC)."]}}